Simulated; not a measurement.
{"formula": "CaRh6SiAs3", "space_group": "P-6m2", "property": "optical response and colour of a metal", "method": {"name": "r²SCAN", "program": "dft", "known_error": "In our tests on 21 metals, its reflectance near 633 nm missed the measured one by 4 percentage points in the median, but by 19 to 28 in copper, TiN and AuAl₂, and in an earlier test by 38 in VN."}, "notes": ["The spectrum is that of independent particles, without local fields or spin–orbit coupling. The free electrons' damping isn't calculated, but taken as 0.1 eV. The transitions between bands are smeared by 0.1 eV, and their lifetimes, which would smooth peaks and dips, are left out.", "A reflectance is a flat surface's at normal incidence, and the colour is that of its mirror reflection in daylight. They and ε are means over polarisations. The film is free-standing and has that mean ε, and the sunlight is AM1.5G. The sphere is far smaller than the wavelength, and a value for a range is a mean over photon energy. The dip is the lowest clear local minimum from 390 to 750 nm, and its place is only rough.", "The lowest plasmon is taken as the first energy at which ε₁ rises through zero with an ε₂ under 2, or under 5 if that zero is sharp. The strongest peak of energy loss can lie far higher. Over 8 eV ε₁ often grazes zero, so the plasmon can be many eV wide, and another zero could have counted. Its energy hasn't been tested against measurement."], "values": {"unscreened_plasma_energy_of_free_electrons_eV": 3.22, "least_unscreened_plasma_energy_over_polarisations_eV": 2.97, "polarisation_of_plasmon_and_onset": "across c", "lowest_plasmon_eV": 19.86, "interband_onset_eV": null, "reflectance_percent": {"450 nm": 54, "550 nm": 51, "633 nm": 53, "650 nm": 53}, "permittivity_at_633_nm": {"ε1": 3.3, "ε2": 21}, "dip_in_reflectance": {"wavelength_nm": 570, "reflectance_percent": 50}, "interband_ε2": {"0.5 eV": 45, "0.75 eV": 37, "1 eV": 23, "1.25 eV": 24, "1.5 eV": 23, "2 eV": 20, "3 eV": 15, "5 eV": 8.6}, "colour_CIELAB": {"L*": 76, "a*": 2, "b*": -2, "C*": 3}, "sunlight_absorbed_by_an_opaque_piece_percent": 46, "daylight_through_a_10_nm_film_percent": 22, "width_of_hyperbolic_range_eV": 0.0, "absorption_of_a_small_sphere_in_water_um2_per_um3": {"400 to 700 nm": 13, "700 to 1350 nm": 4.8}, "mean_interband_ε2_from_800_to_2500_nm": 29}, "structure": {"cell": {"a": 7.172, "c": 3.746}, "sites": [["Ca", "1a", 0, 0, 0], ["Rh", "3j", 0.5329, 0.4671, 0], ["Rh", "3k", 0.2034, 0.7966, 0.5], ["Si", "1c", "1/3", "2/3", 0], ["As", "3k", 0.8114, 0.1886, 0.5]], "relaxed_in": "r²SCAN", "starting_structure": "a calculated one from the Open Quantum Materials Database"}, "ground_state": {"method": "r²SCAN", "program": "dft", "energy_above_hull_meV_per_atom": 0, "magnetic_order": "none"}, "notes_on_the_results": {"notes": ["The free electrons' plasma energy is 3.22 eV (3.3 across c and 3.0 along c). The plasmon is given for light polarised across c, where the crystal conducts best. That polarisation's ε₁ first rises through zero at 0.97 eV, but with an ε₂ of 31 that is too damped to count as a plasmon. The lowest zero that is sharp, or has little loss, is the plasmon at 19.86 eV.", "For light polarised across c, the ε₂ of the transitions between bands is already over 1 at 0.3 eV, the lowest energy that is looked at, so no onset is given. A clear window, in which it stays under 1 just above the plasmon, is looked for only where the plasmon lies under 5 eV.", "At 633 nm, depending on the polarisation, it reflects 54% across c and 50% along c, a contrast of 4 points.", "The absorption of a small sphere of it in water has no strong, clear peak between 0.5 and 5 eV, but rises to 57 μm² per μm³ by 5 eV. The sphere's plasmon needs ε₁ near −3.5 and a small ε₂.", "From 3.37 eV to 4.05 eV, ε₁ is negative for one polarisation and positive for another, and that is the widest of several such stretches. But to count as hyperbolic it has to be larger in size than ε₂ in both, and no such range is 0.05 eV wide. Within that stretch it comes nearest at 3.51 eV, where ε is −1.9 + 10i across c and 2.0 + 11i along c."]}, "run_times": {"this_property": ["r²SCAN single point with independent-particle optics (11 atoms, 432 k-points, 169 bands, k·p interpolation between the k-points): 2.8 min on 4 vCPUs (AMD EPYC)."]}}